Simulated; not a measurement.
{"formula": "BaAuO2", "space_group": "P6_3/mmc", "property": "electric field gradients and quadrupole couplings", "method": {"name": "r²SCAN", "program": "dft", "known_error": "These runs use the DFT code's usual PAW data, as the ground state did."}, "notes": ["The gradients are for atoms at rest. Vzz is the tensor's principal value of largest size. A coupling is the size of eQVzz/h, for the isotope's tabulated quadrupole moment Q (Stone, IAEA, INDC(NDS)-0833, 2021).", "Spin–orbit coupling is left out, which can move the gradients at and beside Au. In our tests it moved some heavy elements' by next to nothing, and Bi's in Bi₂Se₃ by over half.", "The gradients are those of the magnetic state, whose order, uneven filling of the orbitals or slight distortion can give a site a gradient or an asymmetry that the structure's symmetry forbids. Where it makes a site's atoms differ, the largest is given. An NQR line leaves out the hyperfine field of that order, which would split it.", "The remaining notes are on the crystal's structure and ground state.", "Without a U, r²SCAN can turn an insulating oxide or halide with moments into a metal.", "r²SCAN can give a metal moments that are too large, or that the real one lacks, and can choose the wrong order."], "caution": "Some of these results are doubtful; see the notes after them.", "structure": {"cell": {"a": 4.236, "c": 12.025}, "sites": [["Ba", "2a", 0, 0, 0], ["Au", "2c", "1/3", "2/3", 0.25], ["O", "4f", "1/3", "2/3", 0.0911]], "relaxed_in": "r²SCAN", "starting_structure": "a calculated one from the Alexandria database"}, "values": {"sites": {"Ba": {"Vzz_1e21_V_per_m2": 15.3, "asymmetry": 0.0, "isotope": "137Ba", "quadrupole_coupling_size_MHz": 87.5, "highest_NQR_line_MHz": 43.7}, "Au": {"Vzz_1e21_V_per_m2": -55.1, "asymmetry": 0.0, "Vzz_axis": "along c (towards a neighbouring O)", "isotope": "197Au", "quadrupole_coupling_size_MHz": 728, "highest_NQR_line_MHz": 364}, "O": {"Vzz_1e21_V_per_m2": 4.57, "asymmetry": 0.0, "isotope": "17O", "quadrupole_coupling_size_MHz": 2.83, "highest_NQR_line_MHz": 0.848}}}, "ground_state": {"method": "r²SCAN", "program": "dft", "energy_above_hull_meV_per_atom": 170, "magnetic_order": "ferromagnetic", "kind_of_order_is_decided_in_this_method": false}, "notes_on_the_results": {"notes": ["By Löwdin's projections in the DFT code, Au's d orbitals hold 9.24 electrons, and dxy + dx²−y² − (dxz + dyz)/2 − dz² is +0.57, with z along the axis of Vzz. These counts move charge from anions to cations, so they compare only between sites with like neighbours, and to about 0.03 electron. A positive imbalance makes Vzz more positive, but uneven p orbitals, which aren't counted, often outweigh it.", "The gradient at Au is less sure than the known error says. Those of linear gold(I) were 11 to 38% too small, and those of square-planar gold(III) up to 1.9 mm/s off, most of all where the measured one is near zero.", "At Ba and O, a coarser mesh of k-points may change the gradient by up to a quarter, or by 0.04 × 10²¹ V/m² where it is small.", "The remaining notes are on the crystal's structure and ground state.", "Another structure of this formula, one from the Materials Project in space group C2/m, lies 116 meV per atom below the crystal.", "The magnetic order is undecided, since the lowest states are too close to rank with confidence.", "Spin–orbit coupling takes the ground state's density of states at the Fermi level from 0.97 to 0.70 per eV per atom. So large a change may come from a sharp peak, and is then unreliable."]}, "run_times": {"this_property": ["r²SCAN single point with electric field gradients (8 atoms, 2,527 k-points, spin-polarised): 67 s on 16 vCPUs (Intel Xeon).", "r²SCAN single point with electric field gradients on a coarser k-mesh as a check (8 atoms, 1,056 k-points, spin-polarised): 2.0 min on 4 vCPUs (Intel Xeon).", "r²SCAN single point (8 atoms, 576 k-points, spin-polarised): 53 s on 16 vCPUs (Intel Xeon).", "Together these used 40 vCPU-minutes."]}}